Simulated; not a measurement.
{"formula": "BaGa2Sb2O7", "space_group": "R32", "property": "Bader charges", "method": {"name": "r²SCAN, with Bader's analysis of the density", "program": "our DFT code", "known_error": "In our tests on over 100 crystals, our DFT code's and VASP's mean charges of an element differed by 0.01 e in the median, and by about 0.3 e at most, in perchlorates, where our DFT code's match a calculation with all the electrons."}, "notes": ["Sites are numbered by element in the order of the structure's list, and are given only where an element's atoms differ by 0.05 e or more.", "A Bader charge is not an oxidation state: in a salt it's usually smaller, and in an alloy it also counts how the atoms share the space.", "Our own script averages the atoms' charges, and gives any maximum of the density on a bond between two like atoms of a non-metal or metalloid to those atoms.", "The values leave out spin–orbit coupling.", "The remaining notes are on the crystal's structure and ground state.", "The gap in r²SCAN is typically 20 to 30% too narrow, by our tests."], "structure": {"cell": {"a": 5.519, "c": 24.686}, "sites": [["Ba", "3a", 0, 0, 0], ["Ga", "6c", 0, 0, 0.4275], ["Sb", "6c", 0, 0, 0.2226], ["O", "3b", 0, 0, 0.5], ["O", "18f", 0.0091, 0.6052, 0.9324]], "relaxed_in": "r²SCAN", "starting_structure": "a calculated one, made by putting other elements into a structure from the Materials Project or the Crystallography Open Database and relaxing it with the learned potential PET-OMat"}, "values": {"mean_charges_e": {"Ba": 1.71, "Ga": 1.94, "Sb": 1.86, "O": -1.33}, "charges_of_unlike_sites_e": {"O1": -1.39, "O2": -1.32}, "mean_basin_volumes_Å3": {"Ba": 26.6, "Ga": 8.9, "Sb": 24.8, "O": 17.6}}, "ground_state": {"method": "r²SCAN", "program": "our DFT code", "energy_above_hull_meV_per_atom": 9, "magnetic_order": "none"}, "run_times": {"this_property": ["Our DFT code, r²SCAN single point with Bader charges (12 atoms, 196 k-points): 17 s on 4 vCPUs (AMD EPYC)."]}}